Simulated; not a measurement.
{"material": "amorphous Zr₅₃Ta₃₁Hf₁₆ oxide", "family": "amorphous high-κ oxides", "design": {"base": "Zr", "second": "Hf", "second_percent": 16, "third": "Ta", "third_percent": 31, "fourth": null, "fourth_percent": 0, "nitrogen": 0}, "nominal_atomic_percent": {"Hf": 5.07, "O": 68.3, "Ta": 9.83, "Zr": 16.8}, "method": "One cell of this glass, which learned potentials quenched from the melt and DFT then relaxed. One cell's values scatter about the glass's. Springs kept the hot anions from pairing. So fast a quench leaves more disorder than a real glass has, and the composition may really crystallise or unmix. VASP then calculated the cells in r²SCAN+rVV10 at one k-point, without spin. A cell counts as relaxed if no force is over 0.15 eV/Å. A learned potential proposes how the ions follow a strain or a field, and directions in which it slides are pinned. That can leave one cell's modulus a fifth too high. The moduli are Voigt's averages, an upper bound. Neighbours are counted within 1.32 times the cation's usual distance to its three nearest anions, and their means are over the cations. The mean bond length averages each kind of bond's median. The formation energy is from the elements' crystals and molecules, whose runs had their own cutoff and k-meshes, with no correction. The electrons' responses are plain r²SCAN's. The spectrum is of independent electrons on a finer mesh, with the empty bands raised by HSE06's shift. Tauc's line is fitted where α is 30,000 to 200,000 per cm, and no gap is given where it ends well below the cells' lowest transitions. The index is at 633 nm, from ε∞ in a finite field, with that spectrum's dispersion.", "check_against_measurements": {"summary": "Against measurements on dense films and bulk glasses of oxides and oxynitrides, this method's mean error, and its root-mean-square error in a change, were: density 1% low and 5% (45 cases); Young's modulus 18% low and 21% (29 cases); index 1% high and 3% (34 cases); dielectric constant κ 3% low and 37% (76 cases); Tauc gap 13% low and 23% (31 cases, and 1 with no value). Over amorphous materials of all sorts, they were 1% high and 2% for 50 bond lengths, and 1% high and 13% for 53 coordination numbers. No formation energy or thermal conductivity was compared.", "properties": {"density": {"bar": "met", "least_change_taken_as_resolved": "12%"}, "Young's modulus": {"bar": "missed, with an error in a change of 21% (23% among films), against a bar of 11% and 64% for predicting no change", "least_change_taken_as_resolved": "26%"}, "refractive index": {"bar": "missed, with an error in a change of 4.1% among films, against a bar of 3.5% and 19% for predicting no change", "least_change_taken_as_resolved": "7%"}, "dielectric constant κ": {"bar": "missed, with an error in a change of 37% (45% among films), against a bar of 15% and 90% for predicting no change", "least_change_taken_as_resolved": "57%"}, "Tauc gap": {"bar": "missed, with an error in a change of 23%, against a bar of 9% and 39% for predicting no change", "least_change_taken_as_resolved": "26%"}, "mean bond length": {"bar": "missed, with an error in a change of 2.7% among films, against a bar of 2% and 22% for predicting no change", "least_change_taken_as_resolved": "4%"}, "mean coordination number": {"bar": "missed, with an error in a change of 13% (15% among films), against a bar of 10% and 69% for predicting no change", "least_change_taken_as_resolved": "17%"}}}, "known_limit": "In the comparison with measurements, five of nine films with much La or Zr had a calculated κ of 1.6 to 1.8 times the measured one, though two of LaLuO₃ had a third too little. So a rise in κ that comes from adding either may not be real.", "atoms_in_the_cell": {"Hf": 5, "O": 69, "Ta": 10, "Zr": 17}, "density_g_per_cm3": 7.363, "youngs_modulus_gpa": 150.601, "mean_coordination": 6.719, "mean_bond_length_angstrom": 2.103, "formation_energy_ev_per_atom": -3.472, "bulk_modulus_gpa": 130.897, "shear_modulus_gpa": 57.559, "failures": [], "structure_from_the_learned_potential": {"cubic_cell_side_angstrom": 10.69, "positions_angstrom": {"Hf": [[2.909, 5.817, 6.793], [3.22, 2.303, 2.161], [1.14, 7.485, 4.748], [0.497, 0.364, 2.156], [8.079, 9.878, 1.008]], "O": [[3.814, 4.879, 8.411], [3.223, 1.954, 9.293], [6.809, 10.415, 2.695], [7.717, 5.299, 10.371], [4.716, 1.147, 3.456], [7.136, 4.232, 7.368], [5.49, 3.472, 5.009], [4.261, 9.097, 2.562], [8.928, 2.937, 8.617], [10.383, 0.295, 7.53], [1.359, 5.518, 5.395], [7.644, 3.261, 1.457], [1.409, 9.005, 8.474], [7.225, 5.398, 2.81], [1.215, 9.677, 5.585], [10.274, 4.04, 3.519], [9.577, 5.784, 8.492], [1.378, 3.207, 8.189], [3.023, 6.634, 4.004], [10.246, 3.932, 6.424], [6.931, 8.684, 10.607], [1.508, 8.384, 2.867], [9.314, 1.019, 1.424], [4.776, 6.113, 5.815], [5.02, 2.802, 7.67], [7.679, 6.959, 5.834], [3.095, 3.938, 0.498], [3.386, 0.683, 6.878], [5.142, 5.929, 10.25], [4.275, 7.992, 7.777], [0.981, 4.949, 10.176], [7.593, 2.289, 3.764], [10.055, 9.932, 3.648], [8.068, 4.246, 5.093], [4.454, 9.179, 5.562], [1.283, 2.215, 1.487], [2.543, 0.383, 2.455], [2.731, 3.674, 3.572], [6.871, 1.001, 0.316], [8.476, 8.284, 2.228], [10.473, 7.181, 10.349], [10.197, 9.47, 0.866], [0.321, 1.484, 3.911], [5.937, 3.412, 10.07], [2.356, 7.667, 6.285], [9.52, 8.77, 8.481], [5.114, 3.487, 2.305], [6.365, 0.522, 5.458], [10.342, 7.094, 6.472], [3.758, 7.953, 0.234], [1.131, 1.852, 6.143], [4.641, 10.116, 9.627], [1.863, 6.447, 8.483], [9.615, 5.783, 1.612], [0.102, 1.537, 9.596], [9.976, 3.51, 0.273], [6.862, 1.134, 8.09], [6.453, 8.478, 4.499], [4.693, 6.04, 2.242], [4.473, 1.281, 0.836], [8.727, 0.03, 9.708], [6.244, 6.52, 8.09], [10.055, 7.088, 3.86], [8.908, 9.693, 5.776], [8.969, 1.599, 6.184], [6.652, 8.977, 7.575], [1.916, 6.547, 1.307], [1.685, 10.385, 0.2], [3.015, 3.842, 6.07]], "Ta": [[0.098, 7.371, 8.281], [5.431, 10.217, 4.206], [9.624, 5.327, 10.49], [5.725, 4.664, 8.619], [10.491, 0.236, 5.319], [3.061, 2.432, 7.413], [10.359, 2.324, 7.608], [3.319, 7.423, 2.338], [5.854, 7.71, 6.327], [8.435, 3.978, 3.239]], "Zr": [[2.91, 9.408, 7.08], [10.511, 7.596, 1.76], [5.309, 1.404, 9.44], [0.099, 10.179, 9.576], [6.203, 4.909, 1.111], [3.541, 10.11, 0.771], [2.837, 5.807, 10.323], [8.519, 8.356, 4.251], [4.422, 4.741, 4.029], [6.933, 2.513, 5.964], [5.473, 8.02, 9.517], [8.752, 5.411, 6.638], [8.657, 2.05, 10.474], [1.408, 3.028, 10.348], [6.34, 1.732, 2.195], [8.177, 10.341, 7.635], [0.996, 3.547, 4.86]]}}, "structure_relaxed_by_dft": {"cubic_cell_side_angstrom": 10.65, "positions_angstrom": {"Hf": [[2.937, 5.832, 6.815], [3.217, 2.285, 2.161], [1.125, 7.469, 4.747], [0.502, 0.319, 2.167], [8.053, 9.832, 1.02]], "O": [[3.857, 4.874, 8.404], [3.194, 1.967, 9.264], [6.809, 10.394, 2.733], [7.616, 5.169, 10.168], [4.695, 1.155, 3.454], [7.151, 4.218, 7.291], [5.52, 3.464, 4.956], [4.258, 9.06, 2.567], [8.937, 3.002, 8.598], [10.354, 0.295, 7.494], [1.363, 5.51, 5.417], [7.605, 3.268, 1.414], [1.408, 8.966, 8.477], [7.128, 5.403, 2.785], [1.253, 9.679, 5.576], [10.304, 4.05, 3.452], [9.565, 5.748, 8.424], [1.389, 3.262, 8.149], [2.978, 6.632, 4.016], [10.224, 3.915, 6.374], [6.88, 8.664, 10.577], [1.474, 8.378, 2.84], [9.285, 0.988, 1.398], [4.773, 6.103, 5.764], [5.039, 2.806, 7.666], [7.646, 6.957, 5.809], [3.084, 3.922, 0.519], [3.434, 0.698, 6.88], [5.127, 5.933, 10.227], [4.221, 7.873, 7.729], [0.942, 4.917, 10.158], [7.639, 2.331, 3.708], [10.016, 9.863, 3.649], [8.105, 4.309, 4.984], [4.436, 9.141, 5.567], [1.291, 2.168, 1.481], [2.542, 0.353, 2.476], [2.723, 3.652, 3.561], [6.836, 0.958, 0.342], [8.424, 8.227, 2.224], [10.367, 7.102, 10.301], [10.162, 9.384, 0.867], [0.314, 1.474, 3.901], [5.851, 3.362, 10.078], [2.281, 7.647, 6.324], [9.477, 8.731, 8.447], [5.082, 3.459, 2.299], [6.356, 0.545, 5.464], [10.285, 7.099, 6.43], [3.698, 7.912, 0.255], [1.182, 1.858, 6.134], [4.561, 10.049, 9.545], [1.859, 6.415, 8.498], [9.436, 5.693, 1.573], [0.114, 1.538, 9.521], [9.927, 3.448, 0.322], [6.901, 1.155, 8.156], [6.415, 8.454, 4.483], [4.597, 5.99, 2.228], [4.447, 1.253, 0.828], [8.7, 0.006, 9.687], [6.243, 6.504, 8.053], [10.01, 7.018, 3.833], [8.854, 9.673, 5.764], [8.982, 1.621, 6.135], [6.577, 8.96, 7.581], [1.85, 6.511, 1.31], [1.66, 10.376, 0.215], [3.079, 3.873, 6.039]], "Ta": [[0.107, 7.347, 8.25], [5.409, 10.194, 4.206], [9.546, 5.229, 10.387], [5.794, 4.635, 8.609], [10.45, 0.238, 5.313], [3.066, 2.456, 7.38], [10.35, 2.327, 7.579], [3.265, 7.406, 2.337], [5.832, 7.677, 6.296], [8.46, 4.05, 3.121]], "Zr": [[2.915, 9.387, 7.08], [10.442, 7.502, 1.741], [5.269, 1.392, 9.415], [0.098, 10.148, 9.55], [6.116, 4.878, 1.103], [3.513, 10.06, 0.782], [2.825, 5.777, 10.297], [8.48, 8.322, 4.239], [4.394, 4.734, 4.042], [6.981, 2.536, 5.871], [5.441, 7.988, 9.471], [8.763, 5.408, 6.557], [8.589, 2.026, 10.405], [1.399, 3.004, 10.325], [6.345, 1.738, 2.208], [8.122, 10.281, 7.632], [1.01, 3.558, 4.828]]}}, "run_times": ["melt and quench on the learned potential PET-MAD-S 1.6 (with VASP's single points, to correct its pressure), 6 runs (101 atoms): 5,981 to 6,814 s each on 4 vCPUs (AMD EPYC, Intel Xeon).", "r²SCAN+rVV10 relaxation in VASP, 6 runs (101 atoms): 353 to 847 s each on 16 vCPUs (AMD EPYC, Intel Xeon).", "r²SCAN response to a field in VASP, 4 runs (101 atoms): 1,663 to 3,061 s each on 16 vCPUs (AMD EPYC, Intel Xeon).", "r²SCAN+rVV10 force constants in VASP, 4 runs (101 atoms): 606 to 889 s each on 16 vCPUs (AMD EPYC, Intel Xeon).", "r²SCAN+rVV10 elastic constants in VASP, 6 runs (101 atoms): 1,001 to 1,535 s each on 16 vCPUs (AMD EPYC).", "HSE06 levels in VASP, 4 runs (101 atoms): 192 to 318 s each on 16 vCPUs (AMD EPYC, Intel Xeon).", "r²SCAN optical spectrum in VASP, 4 runs (101 atoms): 606 to 1,236 s each on 16 vCPUs (AMD EPYC, Intel Xeon)."]}